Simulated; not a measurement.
{"formula": "GdAg", "space_group": "Pm-3m", "property": "orbital make-up of the electronic states", "method": {"name": "r²SCAN, with Löwdin's projections of the states", "program": "our DFT code", "known_error": "In our tests on 61 crystals, our DFT code and VASP agreed within 0.05 eV on a centre and 1 point on a share nine times in ten, but another choice of orbitals often changes a share by 10 to 60% of itself, and typically moves a centre by 0.1 eV, or by 0.3 for an early metal's d and 0.7 for a metal's p."}, "notes": ["Our DFT code projects the states on free atoms' orbitals, made orthogonal by Löwdin's method, and our own script averages over energy, so counts and shares are approximate.", "A shell's centre is the mean energy of the middle 80% of its filled states, over all its element's atoms, and its marks are the means around their 10% and 90% points. Its count includes its share of the bonds, so a formally empty shell has one too.", "r²SCAN puts Gd's filled 4f states about 3 eV too high, and its empty ones too low.", "Energies are from the Fermi level, and states are counted down to −12 eV, or −17 for Gd 5d. A shell may have gaps between its marks, so its centre is a mean and needn't be a level. Weight in a distant band can pull a mark far out, and the centre too.", "Densities of states are of both spins, and are converged to about 5%, except beside narrow peaks and in dips. Those at the Fermi level are averaged over about 0.1 eV, so beside a steep edge they take in its tail.", "The rest of the states lies in shells that aren't named, such as most elements' outer s, or in no orbital, as between the atoms. Most metals' empty p shells aren't projected on, so their neighbours' counts and shares take in part of that weight.", "The d shell of Gd is wide enough to take in part of the neighbours' states, so its weight in the filled states and at the Fermi level can be too high.", "These states are calculated without spin–orbit coupling, which would split Gd 4f.", "The remaining notes are on the crystal's structure and ground state.", "r²SCAN can choose the wrong magnetic order in a metal."], "caution": "The crystal's structure or ground state is in some doubt; see the notes after the results.", "structure": {"cell": {"a": 3.658}, "sites": [["Gd", "1a", 0, 0, 0], ["Ag", "1b", 0.5, 0.5, 0.5]], "relaxed_in": "r²SCAN", "starting_structure": "a measured one from the Crystallography Open Database"}, "values": {"filled_shells": {"Gd 5d": {"electrons_per_atom": 2.2, "centre_eV": -1.9, "lower_mark_eV": -5.2, "upper_mark_eV": -0.3}, "Gd 4f": {"electrons_per_atom": 7.0, "centre_eV": -5.9, "lower_mark_eV": -6.0, "upper_mark_eV": -5.7}, "Ag 4d": {"electrons_per_atom": 9.7, "centre_eV": -5.14, "lower_mark_eV": -5.5, "upper_mark_eV": -4.7}}, "states_at_the_fermi_level_per_eV_per_atom": 0.57, "mean_states_per_eV_per_atom_in_ranges_from_the_fermi_level": {"−1.5 to 0 eV": 0.6, "−0.3 to 0 eV": 0.62, "0 to 0.3 eV": 0.59, "0 to 1.5 eV": 3.01}, "shares_at_the_fermi_level_percent": {"Gd 5d": 68, "Ag 4d": 5, "Gd 4f": 4, "the rest": 24}, "states_at_the_fermi_level_per_eV_per_atom_of_its_element": {"Gd 5d": 0.77, "Gd 4f": 0.043, "Ag 4d": 0.056}}, "ground_state": {"method": "r²SCAN", "program": "our DFT code", "energy_above_hull_meV_per_atom": 0, "magnetic_order": "antiferromagnetic"}, "notes_on_the_results": {"notes": ["Within 1.5 eV of the Fermi level the density of states, per eV and atom and averaged over about 0.1 eV, is highest (12.72) at +1.30 eV. It stays above half of that from +1.18 to +1.43 eV. Within 1.5 eV of the Fermi level it is lowest (0.24) at the lower end of that range.", "The remaining notes are on the crystal's structure and ground state.", "In its magnetic order, a distortion strains the crystal by up to 1.1%, which is averaged out in the structure that is given."]}, "run_times": {"this_property": ["Our DFT code, r²SCAN single point with density of states (4 atoms, 490 k-points, 3,042-point k-mesh for the density of states, spin-polarised): 9 s on 16 vCPUs (AMD EPYC)."]}}